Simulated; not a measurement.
{"formula": "Nb3GeC2", "space_group": "P6_3/mmc", "property": "optical response and colour of a metal", "method": {"name": "r²SCAN", "program": "dft", "known_error": "In our tests on 21 metals, its reflectance near 633 nm missed the measured one by 4 percentage points in the median, but by 19 to 28 in copper, TiN and AuAl₂, and in an earlier test by 38 in VN."}, "notes": ["The spectrum is that of independent particles, without local fields or spin–orbit coupling. The free electrons' damping isn't calculated, but taken as 0.1 eV. The transitions between bands are smeared by 0.1 eV, and their lifetimes, which would smooth peaks and dips, are left out.", "A reflectance is a flat surface's at normal incidence, and the colour is that of its mirror reflection in daylight. They and ε are means over polarisations. The film is free-standing and has that mean ε, and the sunlight is AM1.5G. The sphere is far smaller than the wavelength, and a value for a range is a mean over photon energy.", "The lowest plasmon is taken as the first energy at which ε₁ rises through zero with an ε₂ under 2, or under 5 if that zero is sharp. The strongest peak of energy loss can lie far higher. Over 8 eV ε₁ often grazes zero, so the plasmon can be many eV wide, and another zero could have counted. Its energy hasn't been tested against measurement."], "values": {"unscreened_plasma_energy_of_free_electrons_eV": 4.5, "least_unscreened_plasma_energy_over_polarisations_eV": 4.04, "polarisation_of_plasmon_and_onset": "across c", "lowest_plasmon_eV": 22.0, "interband_onset_eV": null, "reflectance_percent": {"450 nm": 51, "550 nm": 59, "633 nm": 58, "650 nm": 59}, "permittivity_at_633_nm": {"ε1": -2.8, "ε2": 22}, "interband_ε2": {"0.5 eV": 111, "0.75 eV": 79, "1 eV": 52, "1.25 eV": 30, "1.5 eV": 24, "2 eV": 22, "3 eV": 11, "5 eV": 11}, "plasmonic_quality_−ε1/ε2_at_633_nm": 0.13, "colour_CIELAB": {"L*": 81, "a*": -3, "b*": 7, "C*": 8}, "sunlight_absorbed_by_an_opaque_piece_percent": 36, "daylight_through_a_10_nm_film_percent": 21, "width_of_hyperbolic_range_eV": 0.0, "absorption_of_a_small_sphere_in_water_um2_per_um3": {"400 to 700 nm": 17, "700 to 1350 nm": 4.4}, "mean_interband_ε2_from_800_to_2500_nm": 55}, "structure": {"cell": {"a": 3.162, "c": 18.405}, "sites": [["Nb", "2a", 0, 0, 0], ["Nb", "4f", "1/3", "2/3", 0.1369], ["Ge", "2b", 0, 0, 0.25], ["C", "4f", "1/3", "2/3", 0.5713]], "relaxed_in": "r²SCAN", "starting_structure": "a calculated one from the Open Quantum Materials Database"}, "ground_state": {"method": "r²SCAN", "program": "dft", "energy_above_hull_meV_per_atom": 33, "magnetic_order": "none"}, "notes_on_the_results": {"notes": ["The free electrons' plasma energy is 4.50 eV (4.7 across c and 4.0 along c). The plasmon is given for light polarised across c, where the crystal conducts best. That polarisation's ε₁ first rises through zero at 3.11 eV, but with an ε₂ of 11 that is too damped to count as a plasmon. The lowest zero that is sharp, or has little loss, is the plasmon at 22.00 eV.", "Up to 8 eV, the mean ε₂ of the transitions between bands has a local peak of 14 at 3.6 eV. For light polarised across c, the ε₂ of the transitions between bands is already over 1 at 0.3 eV, the lowest energy that is looked at, so no onset is given. A clear window, in which it stays under 1 just above the plasmon, is looked for only where the plasmon lies under 5 eV.", "Between 0.5 and 5 eV, a small sphere of it in water absorbs with its most prominent peak at 3.08 eV, where its cross-section for each volume is 28 μm² per μm³ and ε is 0.14 + 8.9i for the polarisation that absorbs most. By 5 eV that cross-section has risen further, to 41. The sphere's plasmon needs ε₁ near −3.5 and a small ε₂.", "From 3.67 eV to 4.48 eV, ε₁ is negative for one polarisation and positive for another, and that is the widest of several such stretches. But to count as hyperbolic it has to be larger in size than ε₂ in both, and no such range is 0.05 eV wide. Within that stretch it comes nearest at 3.92 eV, where ε is −1.3 + 13i across c and 3.9 + 11i along c."]}, "run_times": {"this_property": ["r²SCAN single point with independent-particle optics (12 atoms, 588 k-points, 144 bands, k·p interpolation between the k-points): 96 s on 4 vCPUs (AMD EPYC)."]}}